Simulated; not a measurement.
{"formula": "Li6O(PO4)Cl", "space_group": "F-43m", "property": "quasiparticle band gap", "method": {"name": "G₀W₀ from r²SCAN, without phonons or spin–orbit coupling", "program": "dft", "known_error": "In our tests on 11 crystals to which it gave over 7 eV, G₀W₀ from r²SCAN missed the measured band gap by 0.45 eV on average and by up to 0.9, and was too wide in all five oxides and too narrow in three of four fluorides."}, "notes": ["Excitons absorb light below this gap: by some tens of meV in a covalent semiconductor, by up to several tenths of an eV in an oxide, and by 1 to 4 eV where molecular ions or separate groups, such as NO₂⁻ or VO₄³⁻, hold them.", "The DFT code gives the quasiparticle levels, and our own scripts extrapolate them in plane waves and k-points and interpolate them onto a denser mesh of k-points.", "Coordinates of k are in the reciprocal axes of the conventional cell."], "caution": "Some of these results are doubtful; see the notes after them.", "values": {"band_gap_eV": 9.01, "gap_type": "direct, or nearly so", "valence_top_at": "Γ", "conduction_bottom_at": "Γ", "least_direct_gap_eV": 9.01, "numerical_error_eV": 0.06, "quasiparticle_weight_at_valence_top": 0.8, "quasiparticle_weight_at_conduction_bottom": 0.86, "gap_between_the_same_states_in_r²SCAN_eV": 6.31, "gap_between_the_same_states_with_bare_exchange_eV": 15.8}, "structure": {"cell": {"a": 8.207}, "sites": [["Li", "24f", 0.2334, 0, 0], ["P", "4c", 0.25, 0.25, 0.25], ["O", "4a", 0, 0, 0], ["O", "16e", 0.3586, 0.3586, 0.3586], ["Cl", "4d", 0.75, 0.75, 0.75]], "relaxed_in": "r²SCAN", "starting_structure": "a calculated one from the Materials Project"}, "ground_state": {"method": "r²SCAN", "program": "dft", "energy_above_hull_meV_per_atom": 5, "band_gap_eV": 6.31, "magnetic_order": "none"}, "notes_on_the_results": {"notes": ["Other k-points, in another valley or along a flat band, lie so near an edge in energy that whether the gap is direct is too close to tell. Taken at face value, the valence band is 0.02 eV lower at a point near k = (0.29, 0.29, 0) than at Γ.", "On 64 k-points, with the screening and the empty bands cut off at 100 eV, G₀W₀'s gap is an unconverged 8.54 eV. Extrapolating the mesh, from 16 and 64 points, changes that by −0.01 eV. Extrapolating the basis, by runs with harder PAW files and cutoffs of up to 400 eV on a coarser mesh, and by a remainder that is fitted to higher cutoffs in small cells, changes it by +0.48 eV. The numerical error is about ±0.06 eV, mostly from the basis.", "Leaving out phonons usually makes so wide a gap wider than the real one, but G₀W₀ itself can fall short here, and the two errors then partly cancel: against measured gaps with the phonons' narrowing removed, G₀W₀ from r²SCAN was 0.3 eV too narrow in MgO and 0.9 in LiF."]}, "run_times": {"this_property": ["G₀W₀@r²SCAN quasiparticle energies with their ground state, 5 runs (13 atoms): from 9 s (4 k-points, 344 bands, 100 eV screening cutoff) to 40 s (4 k-points, 1,346 bands, 260 eV screening cutoff) on 4 vCPUs (Intel Xeon), summing to 1.7 min.", "G₀W₀@r²SCAN quasiparticle energies with their ground state (13 atoms, 4 k-points, 2,541 bands, 400 eV screening cutoff): 42 s on 16 vCPUs (Intel Xeon).", "r²SCAN single point with band energies (13 atoms, 4×4×4 k-mesh, bands at 4 k-points): 7 s on 4 vCPUs (Intel Xeon).", "Together these used 18 vCPU-minutes."]}}